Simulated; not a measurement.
{"formula": "Sr13Si14O", "space_group": "C2/m", "property": "surface energy and work function", "of": {"face": "(1 0 0)", "termination": "2 Sr, with Sr at 0.14 Å beneath it as cut"}, "method": {"name": "r²SCAN on a slab", "program": "dft", "known_error": "In our r²SCAN tests, work functions were 0.2 eV too low on average and up to 0.7 (37 faces of 16 crystals), and five elements' mean surface energies within 21% of measurement; compounds' are untested."}, "notes": ["The surface stress is rough: in our test on one face of a metal, it went from 0.8 to 1.9 N/m with the mesh and the thickness.", "The slab is bare and stoichiometric. A learned potential (PET-OMat) chose its cut and starting positions, from which r²SCAN relaxed it. A reconstruction may have been missed, and no other thickness was tried."], "caution": "Some of these results are doubtful; see the notes after them.", "structure": {"cell": {"a": 22.078, "b": 4.828, "c": 16.876, "beta": 125.16}, "sites": [["Sr", "2a", 0, 0, 0], ["Sr", "4i", 0.31, 0, 0.1115], ["Sr", "4i", 0.3097, 0, 0.3574], ["Sr", "4i", 0.3175, 0, 0.6091], ["Sr", "4i", 0.3484, 0, 0.8845], ["Sr", "4i", 0.4976, 0, 0.1491], ["Sr", "4i", 0.4983, 0, 0.38], ["Si", "4i", 0.0634, 0, 0.3096], ["Si", "4i", 0.0667, 0, 0.5505], ["Si", "4i", 0.0695, 0, 0.7902], ["Si", "4i", 0.1299, 0, 0.2376], ["Si", "4i", 0.1318, 0, 0.9608], ["Si", "4i", 0.1363, 0, 0.4833], ["Si", "4i", 0.1421, 0, 0.725], ["O", "2b", 0, 0.5, 0]], "relaxed_in": "r²SCAN", "starting_structure": "a guess, made by putting other elements into another crystal's structure, and relaxing or resizing it with learned potentials", "slab": {"atoms": 56, "thickness_A": 18.1, "surface_cell": {"a": 4.83, "b": 16.88, "gamma": 90.0}}}, "values": {"surface_energy_J_per_m2": 0.45, "work_function_eV": 1.76, "tensile_surface_stress_averaged_over_directions_N_per_m": 0.8, "outer_atoms_move_out_from_slab_middle_A": {"Sr": -0.06}}, "ground_state": {"method": "r²SCAN", "program": "dft", "energy_above_hull_meV_per_atom": 6, "magnetic_order": "none"}, "notes_on_the_results": {"notes": ["Those differ slightly, which adds to the error of any difference between the runs, and can by itself fail a check.", "The cut breaks 9.8 Sr–Sr (3.94 to 3.98 Å) and 7.4 Sr–Si (3.23 to 3.28 Å) bonds per nm², besides 2.5 Sr–Si (3.72 Å) contacts, for the two new faces together."]}, "run_times": {"this_property": ["The learned potential PET-OMat, first guess at the structure, which DFT may not use (28 atoms): 11 s on 4 vCPUs (AMD EPYC).", "The learned potential PET-OMat, screening and relaxations of candidate slabs, 5 runs: from 10 s (at most 112 atoms) to 9.3 min (at most 112 atoms, 14 faces) on 16 vCPUs (AMD EPYC), summing to 14 min.", "r²SCAN relaxation in a fixed cell, 4 runs (cell with vacuum): from 81 s (56 atoms, 16 k-points, 5 steps) to 2.8 min (140 atoms, 6 k-points, 5 steps) on 16 vCPUs (AMD EPYC), summing to 7.3 min.", "r²SCAN single point (56 atoms, 48 k-points, cell with vacuum): 2.7 min on 16 vCPUs (AMD EPYC).", "r²SCAN single point, 7 runs: from 60 s (28 atoms, 60 k-points, cell with vacuum) to 3.0 min (56 atoms, 180 k-points) on 16 vCPUs (AMD EPYC), summing to 14 min.", "Together these used 10 vCPU-hours.", "These runs were for 4 cuts of its faces together."]}}